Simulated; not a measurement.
{"formula": "HfS2", "space_group": "P-3m1", "property": "point defect", "of": {"defect": "V on Hf's site"}, "method": {"name": "r²SCAN+rVV10 supercell at one k-point, searched from several starting structures in PBEsol, corrected for its size, and set against HSE06's band edges", "program": "VASP 6.6.1, with our DFT code for the band edges and the permittivity, and pydefect 0.10.1 for the correction", "known_error": "Twenty-nine levels of Ti to Cu, nearly all in tetrahedral semiconductors, were 0.2 eV from measured ones on average, but both in gaps of over 3.5 eV were 0.8 too high; formation energies were 0.5 eV off for Schottky and Frenkel pairs, nearly all in halides, and a like calculation of neutral oxygen vacancies was 0.8 eV off."}, "notes": ["Charges from +1 to −3 were calculated, in a supercell of 54 atoms whose images lie 10.9 Å apart. There, at one mean-value k-point, away from Γ, VASP relaxed 25 defect structures with PBEsol, and then, with r²SCAN+rVV10, the best at each charge that the defect held. A relaxation stops, often at its first step in the second functional, once it is predicted to gain under 4 meV more in the first or 8 meV in the second, and that gain is counted. One that runs out of steps may have up to 50 meV left. The size correction (after Kumagai and Oba) uses a static permittivity of 5 to 36 by axis.", "The remaining notes are on the crystal's structure and ground state.", "A crystal with this formula and space group has been made, but this one began from another, predicted structure, and needn't have the same arrangement of atoms.", "The gap in r²SCAN+rVV10 is typically 20 to 30% too narrow, by our tests."], "caution": "Some of these results are doubtful; see the notes after them.", "structure": {"cell": {"a": 3.63, "c": 5.88}, "sites": [["Hf", "1a", 0, 0, 0], ["S", "2d", "1/3", "2/3", 0.2446]], "relaxed_in": "r²SCAN+rVV10", "starting_structure": "a guess, made by putting other elements into another crystal's structure, and relaxing or resizing it with learned potentials"}, "values": {"host_band_gap_eV": 1.86, "stable_charges": [1, 0, -1, -2], "transition_levels": [{"charges": "+1/0", "above_valence_band_eV": 0.24, "below_conduction_band_eV": 1.62}, {"charges": "0/-1", "above_valence_band_eV": 0.74, "below_conduction_band_eV": 1.11}, {"charges": "-1/-2", "above_valence_band_eV": 1.62, "below_conduction_band_eV": 0.24}], "formation_energy_with_fermi_level_at_valence_band_top_eV": {"+1": 0.59, "0": 0.83, "-1": 1.58, "-2": 3.2}, "formation_energy_with_fermi_level_in_mid_gap_eV": 0.65, "growth_for_these_energies": {"favours_the_defect": "most", "chemical_potentials_from_elements_at_0_K_eV": {"V": -2.92, "Hf": -5.11}, "in_equilibrium_with": ["solid HfS₃ from the Materials Project", "solid V₅S₈ from the Materials Project"]}, "unpaired_electrons": {"+1": 0, "0": 1, "-1": 2, "-2": 3}, "capture_of_a_carrier": {"charge_before": 0, "captures": "electron", "zero_phonon_line_eV": 1.11, "relaxation_energy_eV": 0.4, "mean_phonon_energy_meV": 33, "huang_rhys_factor": 11.9, "classical_barrier_to_nonradiative_capture_eV": 0.32, "emission_peak_if_radiative_eV": 0.72, "emission_width_at_300_K_eV": 0.36}}, "ground_state": {"method": "r²SCAN+rVV10", "program": "our DFT code", "energy_above_hull_meV_per_atom": 0, "magnetic_order": "none"}, "notes_on_the_results": {"notes": ["Aligned by the mean electrostatic potential, HSE06's valence-band top lies 0.30 eV below r²SCAN+rVV10's, and its conduction-band bottom 0.20 eV above r²SCAN+rVV10's, whose gap is 1.35 eV with the supercell's settings. These values leave out spin–orbit coupling, which hardly changes the ground state's gap. Unless it is said below, a deep level stays put while those edges move, so its depth changes by that edge's shift.", "At a charge of +1, it has 6 S at 2.25 to 2.57 Å, where Hf had 6 S at 2.54 Å, and lies 0.3 Å off the site. At a charge of 0, with one unpaired electron and 84% of the atoms' spin on one V, it has 6 S at 2.32 to 2.51 Å, where Hf had 6 S at 2.54 Å. At a charge of −1, with two unpaired electrons and 92% of the atoms' spin on one V, it has 6 S at 2.47 to 2.51 Å, where Hf had 6 S at 2.54 Å. At a charge of −2, with three unpaired electrons and 85% of the atoms' spin on one V, it has 6 S at 2.51 Å, where Hf had 6 S at 2.54 Å.", "At a charge of 0 the defect can capture an electron from the conduction-band bottom, which frees 1.11 eV. The atoms then move, by 1.9 amu^½ Å in mass-weighted distance, and give 0.40 eV to phonons, so the emission peaks at 0.72 eV. Of that relaxation, 0.19 eV is the correction for the cell's size, mostly for the ions' polarisation beyond it. The motion and its forces are only those within the cell. By the forces that set off that motion, the phonons' mean energy is 33 meV, and so the Huang–Rhys factor is 12. That makes the band 0.27 eV wide at half its height in the cold, and 0.36 eV at 300 K. The two states' parabolas cross 0.32 eV up, which is the classical barrier to capture without light. Any error in HSE06's gap passes into these energies. Stiff modes rule the phonons' mean energy, so the Huang–Rhys factor is a lower bound. This isn't the light of a transition within V's own d or f shells, which wasn't calculated. In our tests in GaN, this method's emission peaks were 0.15 to 0.9 eV too low.", "Where V has a partly filled d or f shell, its levels are less sure, since r²SCAN misplaces such a shell. That near the conduction-band bottom, and at so high a charge, (−1/−2) may not lie in the gap at all, given the error of the correction for the cell's size.", "These numbers aren't settled, and are only for information. With the Fermi level at the valence-band top, the formation energy came out at 6.29 eV at a charge of −3.", "With the Fermi level less than 0.28 eV below the conduction-band bottom its energy is below zero, so it would form until it had pushed the Fermi level back.", "The level (+1/0) lies inside r²SCAN's own valence band, and would leave the gap if it moved with that edge to HSE06's. Only the nearest neighbours are listed, so longer bonds may be left out.", "The remaining notes are on the crystal's structure and ground state.", "The crystal's relaxation began in space group P-3m1 with 9 atoms in the primitive cell, and ended within 0.03 Å of a smaller cell in that group.", "Only estimates put some other structures of this formula higher, so one may still be lower. They rest on stored DFT results in our DFT code's r²SCAN, shifted by a fit to the scale of our DFT code's r²SCAN+rVV10. Only the shift depends on structures that a learned potential relaxed."]}, "run_times": {"this_property": ["Our DFT code, r²SCAN single point, 2 runs (3 atoms): 4 s (196 k-points) and 5 s (700 k-points) on 4 vCPUs (AMD EPYC).", "Our DFT code, r²SCAN single point with band energies, 3 runs (3 atoms): from 6 s (196 k-points, bands at 119 k-points) to 6 s (320 k-points, bands at 4 k-points) on 4 vCPUs (AMD EPYC), summing to 18 s.", "Our DFT code, HSE06 single point with band energies (3 atoms, 288 k-points, bands at 4 k-points): 49 s on 16 vCPUs (Intel Xeon).", "Our DFT code, r²SCAN DFPT Γ-point phonons, permittivity and Born charges with their ground state (3 atoms, 288 k-points, further k-points of its own for the field's response): 27 s on 4 vCPUs (AMD EPYC).", "pydefect, finite-size charge corrections, 27 runs: 2 to 4 s each on 4 vCPUs, summing to 68 s.", "Its runs, timed or not, include those on the perfect crystal, and any on an element, but not those behind its hull of competing phases."]}}